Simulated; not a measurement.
{"formula": "Zr2Pd2GaSb", "space_group": "I-42d", "property": "infrared spectrum", "method": {"name": "r²SCAN, from the harmonic vibrations at Γ and the Born charges", "program": "dft", "known_error": "In our tests of r²SCAN on 200 measured infrared and Raman lines of 41 crystals, half of the frequencies were within 1.6% and nine in ten within 7%, soft ones worst, but no intensity was compared with a measurement."}, "notes": ["By symmetry, the optical modes are 2A1 + 4B1, seen in Raman spectra alone; 4B2 + 10E, seen in both Raman and infrared spectra; and 3A2, seen in neither.", "Only a few kinds of bond are examined in naming a mode's motion, so it may also stretch others.", "The lines are at their harmonic, transverse frequencies. Stability away from Γ wasn't calculated. Intensities are areas, averaged over directions and for a mole of the formula as it's written. A relative one has the largest as 100, and is null where symmetry forbids the line. Brackets give the direction of the field that is absorbed. Only the main shares of the kinetic energy are given.", "The values leave out spin–orbit coupling.", "The remaining notes are on the crystal's structure and ground state.", "In an intermetallic compound, boride, carbide or silicide of a transition metal, the gap in r²SCAN can be too wide as well as too narrow."], "values": {"infrared_active_lines": 14, "strongest_line_cm-1": 195, "its_intensity_km_per_mol": 353, "total_intensity_km_per_mol": 1134, "highest_polar_longitudinal_frequency_cm-1": 230, "lines": [{"frequency_cm-1": 109, "symmetry": "E (⊥ c)", "relative_intensity": 1, "raman_active": true, "kinetic_energy": "Sb 47%, Pd 31%, Zr 19%"}, {"frequency_cm-1": 111, "symmetry": "B1", "relative_intensity": null, "raman_active": true, "kinetic_energy": "Sb 58%, Pd 21%, Zr 21%"}, {"frequency_cm-1": 114, "symmetry": "E (⊥ c)", "relative_intensity": 1, "raman_active": true, "kinetic_energy": "Pd 65%, Zr 31%"}, {"frequency_cm-1": 124, "symmetry": "B2 (∥ c)", "relative_intensity": 2, "raman_active": true, "kinetic_energy": "Pd 47%, Sb 38%"}, {"frequency_cm-1": 126, "symmetry": "E (⊥ c)", "relative_intensity": 0, "raman_active": true, "kinetic_energy": "Pd 27%, Zr 26%, Sb 26%"}, {"frequency_cm-1": 131, "symmetry": "E (⊥ c)", "relative_intensity": 0, "raman_active": true, "kinetic_energy": "Ga 68%, Zr 20%"}, {"frequency_cm-1": 138, "symmetry": "A1", "relative_intensity": null, "raman_active": true, "kinetic_energy": "Pd 75%, Zr 25%"}, {"frequency_cm-1": 138, "symmetry": "E (⊥ c)", "relative_intensity": 0, "raman_active": true, "kinetic_energy": "Zr 46%, Sb 35%", "motion": "stretches Pd–Sb"}, {"frequency_cm-1": 139, "symmetry": "A2", "relative_intensity": null, "raman_active": false, "kinetic_energy": "Pd 77%, Zr 23%"}, {"frequency_cm-1": 139, "symmetry": "B1", "relative_intensity": null, "raman_active": true, "kinetic_energy": "Ga 58%, Pd 22%, Zr 19%"}, {"frequency_cm-1": 166, "symmetry": "A2", "relative_intensity": null, "raman_active": false, "kinetic_energy": "Pd 89%"}, {"frequency_cm-1": 171, "symmetry": "E (⊥ c)", "relative_intensity": 8, "raman_active": true, "kinetic_energy": "Ga 52%, Sb 17%, Zr 16%"}, {"frequency_cm-1": 176, "symmetry": "B2 (∥ c)", "relative_intensity": 4, "raman_active": true, "kinetic_energy": "Ga 51%, Sb 18%, Pd 17%"}, {"frequency_cm-1": 181, "symmetry": "B2 (∥ c)", "relative_intensity": 31, "raman_active": true, "kinetic_energy": "Pd 48%, Sb 19%, Ga 17%"}, {"frequency_cm-1": 186, "symmetry": "B1", "relative_intensity": null, "raman_active": true, "kinetic_energy": "Pd 55%, Sb 32%", "motion": "stretches Pd–Sb"}, {"frequency_cm-1": 192, "symmetry": "A1", "relative_intensity": null, "raman_active": true, "kinetic_energy": "Zr 75%, Pd 25%"}, {"frequency_cm-1": 195, "symmetry": "A2", "relative_intensity": null, "raman_active": false, "kinetic_energy": "Zr 66%, Pd 34%"}, {"frequency_cm-1": 195, "symmetry": "E (⊥ c)", "relative_intensity": 100, "raman_active": true, "kinetic_energy": "Zr 52%, Pd 32%"}, {"frequency_cm-1": 203, "symmetry": "E (⊥ c)", "relative_intensity": 43, "raman_active": true, "kinetic_energy": "Zr 38%, Pd 36%"}, {"frequency_cm-1": 207, "symmetry": "B2 (∥ c)", "relative_intensity": 69, "raman_active": true, "kinetic_energy": "Pd 52%, Zr 39%", "motion": "stretches Pd–Sb"}, {"frequency_cm-1": 212, "symmetry": "B1", "relative_intensity": null, "raman_active": true, "kinetic_energy": "Zr 58%, Ga 30%"}, {"frequency_cm-1": 219, "symmetry": "E (⊥ c)", "relative_intensity": 55, "raman_active": true, "kinetic_energy": "Zr 71%"}, {"frequency_cm-1": 226, "symmetry": "E (⊥ c)", "relative_intensity": 6, "raman_active": true, "kinetic_energy": "Zr 51%, Pd 26%, Sb 23%", "motion": "stretches Pd–Sb"}]}, "structure": {"cell": {"a": 6.266, "c": 12.507}, "sites": [["Zr", "8c", 0, 0, 0.2441], ["Pd", "8d", 0.246, 0.25, 0.125], ["Ga", "4a", 0, 0, 0], ["Sb", "4b", 0, 0, 0.5]], "relaxed_in": "r²SCAN", "starting_structure": "a calculated one from the Open Quantum Materials Database"}, "ground_state": {"method": "r²SCAN", "program": "dft", "energy_above_hull_meV_per_atom": 0, "magnetic_order": "none"}, "notes_on_the_results": {"notes": ["The Born charges, as means over directions and each element's atoms, are 2.67 for Zr, −3.37 for Pd, 0.80 for Ga and 0.58 for Sb. A line's dipole needn't follow from the mean Born charges, since their principal values run from 2.20 to 3.17 for Zr."]}, "run_times": {"this_property": ["r²SCAN DFPT Γ-point phonons, permittivity and Born charges with their ground state (12 atoms, 147 k-points, further k-points of its own for the field's response): 94 s on 16 vCPUs (Intel Xeon)."]}}